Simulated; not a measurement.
{"formula": "LaPt4In", "space_group": "F-43m", "property": "relaxed structure and formation energy", "method": {"name": "r²SCAN", "program": "our DFT code", "known_error": "On alloys and other crystals with few anions or none in our tests, it missed measured formation enthalpies by 0.05 eV per atom and volumes by 1.5% on average."}, "notes": ["A learned potential took the relaxation's first steps, and DFT finished it. No distortion of lower symmetry was looked for, except any that an order of spins or orbitals brings, so the crystal may be unstable against one.", "The values with spin–orbit coupling rest on a further run, with no atom moved. All the others leave it out. In our tests on six compounds, our DFT code and VASP differed by 0.01 eV per atom on average in the coupling's effect on the formation energy.", "The hull is built from a list of measured and predicted phases of these elements, in the same method. Most of those were relaxed by a learned potential and then loosely by DFT, which in a few left the potential's cell as it was.", "In our tests the cohesive energies of 22 transition metals missed by 0.4 eV per atom on average, and a compound carries its elements' errors in proportion.", "The states at the Fermi level are averaged over about 0.1 eV.", "The formation energy is relative to double hcp La, fcc Pt and tetragonal In.", "Our list of phases has no other structure of this formula, so none was compared."], "values": {"formation_energy_eV_per_atom": -0.898, "energy_above_hull_meV_per_atom": 0, "cohesive_energy_eV_per_atom": 5.74, "band_gap_eV": 0.0, "states_at_fermi_level_per_eV_per_atom": 0.47, "unenhanced_sommerfeld_coefficient_mJ_per_K2_per_mol_of_atoms": 1.12, "density_g_per_cm3": 15.05, "volume_Å3_per_atom": 19.01, "magnetic_order": "none", "formation_energy_with_spin_orbit_eV_per_atom": -0.865, "band_gap_with_spin_orbit_eV": 0.0, "states_at_fermi_level_with_spin_orbit_per_eV_per_atom": 0.41, "dimensions_of_bonding": 3, "is_polar": false, "nearest_neighbours_Å": {"Pt–Pt": 2.7, "La–Pt": 3.19, "Pt–In": 3.19}, "neighbours": {"La": "12 Pt at 3.19 Å and 4 In at 3.33 Å", "Pt": "6 Pt (3 at 2.70 and 3 at 2.74 Å), 3 In at 3.19 Å and 3 La at 3.19 Å [icosahedron]", "In": "12 Pt at 3.19 Å and 4 La at 3.33 Å"}, "lowest_mixture_of_other_formulas": [{"formula": "La2Pt7", "space_group": "R-3m", "share_of_atoms": 0.441, "formation_energy_eV_per_atom": -0.962, "structure_is_by_analogy": true}, {"formula": "PtIn", "space_group": "P6_3/mmc", "share_of_atoms": 0.333, "formation_energy_eV_per_atom": -0.626, "structure_is_from": "OQMD"}, {"formula": "La7Pt16", "space_group": "I-42m", "share_of_atoms": 0.226, "formation_energy_eV_per_atom": -1.148, "structure_is_by_analogy": true}], "energy_above_that_mixture_meV_per_atom": -6}, "structure": {"cell": {"a": 7.698}, "sites": [["La", "4a", 0, 0, 0], ["Pt", "16e", 0.6242, 0.6242, 0.6242], ["In", "4c", 0.25, 0.25, 0.25]], "relaxed_in": "r²SCAN", "before_relaxation": {"source": "a calculated one from the Materials Project", "space_group": "F-43m", "cell": {"a": 7.702}, "sites": [["La", "4a", 0, 0, 0], ["Pt", "16e", 0.6243, 0.6243, 0.6243], ["In", "4c", 0.25, 0.25, 0.25]]}}, "notes_on_the_results": {"notes": ["The relaxed crystal is itself among the listed phases, one from the Materials Project, and the Materials Project or the COD lists a sample in its space group.", "No lower state came from starting with parallel spins."]}, "run_times": {"relaxation_and_ground_state": ["Our DFT code, r²SCAN single point, 5 runs (6 atoms): from 4 s (9×9×9 k-mesh) to 35 s (7×7×7 k-mesh, spin-polarised, light settings) on 4 vCPUs (AMD EPYC), summing to 70 s.", "Our DFT code, r²SCAN relaxation (6 atoms, 7×7×7 k-mesh, 4 steps): 12 s on 4 vCPUs (AMD EPYC).", "Our DFT code, r²SCAN single point with band energies (6 atoms, 7×7×7 k-mesh, bands at 72 k-points): 9 s on 4 vCPUs (AMD EPYC).", "Our DFT code, r²SCAN single point with density of states (6 atoms, 6×6×6 k-mesh, 12×12×12 k-mesh for the density of states): 6 s on 4 vCPUs (AMD EPYC).", "Our DFT code, r²SCAN+SOC single point with density of states (6 atoms, 6×6×6 k-mesh, 12×12×12 k-mesh for the density of states): 18 s on 16 vCPUs (AMD EPYC).", "Together these used 11 vCPU-minutes."]}}